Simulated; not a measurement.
{"subject": "Segregation of As in place of Si to the Σ9 (221)[1-10] symmetric tilt boundary of CoSi2 (fluorite)", "series": ["Guests in place of Si at the Σ9 (221)[1-10] symmetric tilt boundary of CoSi2 (fluorite), in which the guest changes", "As in place of Si at the grain boundaries of CoSi2 (fluorite), in which the boundary changes"], "method": "Plane-wave PAW r²SCAN, at a cutoff of 510 eV, with no spin–orbit coupling, zero-point energy or entropy. The periodic cell has 252 sites and one guest for every 1.27 nm² of the boundary, 11.3 Å from its images. Its size is fixed, and its second boundary, whose atoms are held, is 12.5 Å away. The learned potential PET-MAD proposed forms at the boundary from 55 starts. r²SCAN relaxed 7 of those forms, mostly the likeliest to be lowest. The perfect crystal, in a cell of 96 sites, was searched likewise. Throughout, the perfect crystal included, the guest replaces one Si atom. It may prefer another sort of site, which isn't compared here. A guest beside a vacancy wasn't tried, and a large one may lie lower there. Relaxations ran to 0.015 eV/Å, looser than the program's default, on 4 k-points with a Gaussian smearing of 0.25 eV. Each energy is a single point on 20 k-points, at a smearing of 0.15 eV, with a search for lower electronic states, extrapolated to no smearing. In those the program solves a few k-points and interpolates to the rest, which isn't its default, and the search's trials take a coarser mesh. The other cells' meshes are about as dense. The other methods are such single points on r²SCAN's lowest structures, scaled to their own volume of CoSi2: PBEsol (390 eV, lengths × 0.9993) and RPBE (390 eV, lengths × 1.0144). Neighbours are an element's atoms up to 1.25 times as far as its nearest. A segregation energy is a form's energy less that of the guest's lowest form in the perfect crystal, so a negative one means that the boundary binds it. Whether the guest would dissolve or precipitate isn't tested.", "known_errors": "In our tests on 6 cases in conducting compounds, twice the area moved the lowest segregation energy by 0.03 eV on average (3% of the mean size, and at most 0.05 eV), and the change in the work of separation by 0.02 eV on average (2% of the mean size, and at most 0.03 eV). Harder searches on other potentials found a form over 0.05 eV lower, in the bulk or at the boundary, in 1 of 20 random cases, and on the faces in 1 of 20. The wider cells were of NiAl, RuAl and TiN, the searches were in those, ZrN and TaN, and neither had a silicide or an antisite. ", "lab_check": "Too few measurements could be compared to pass or fail our segregation energies in conducting compounds. Against the only one, a loosely measured free energy in NiAl, r²SCAN bound the guest too strongly, by 438% of the measured size.", "clean_boundary": {"method": "r²SCAN", "crystal": "fluorite", "sigma": 9, "disorientation_deg": 38.94, "energy_J_m2": 0.974, "excess_volume_A": 0.09, "work_of_separation_J_m2": 2.75, "roomiest_hole_radius_A": 2.41, "roomiest_hole_radius_in_the_bulk_A": 2.3, "repeat_in_coincidence_cells": 1, "found_by": "A search of 718 trials on interatomic potentials, ranked by the learned PET-MAD, varied the grains' slide, the boundary's number of atoms and its repeat, at the crystal's composition. r²SCAN relaxed the lowest candidates, and this is the lowest of those that ended soundly, or the simplest that ties with it. Another form lies within 3% of its energy."}, "in_the_perfect_crystal": [{"form": "in place of Si", "r²SCAN": {"site_without_the_guest": {"neighbours": "4 Co at a mean 2.30 Å and 6 Si at a mean 2.66 Å", "Voronoi_volume_A3": 13.5}, "guest_to_neighbours_A": {"Co": [2.3, 2.3, 2.3, 2.31], "Si": [2.71, 2.71, 2.72, 2.72, 2.72, 2.72]}, "guest_Voronoi_volume_A3": 14.0, "largest_move_of_the_host_A": 0.06, "guest_Bader_charge_e": -0.2}}], "at_the_boundary": [{"form": "in place of Si, 0.2 Å from the plane", "such_places_per_nm2": 4.72, "r²SCAN": {"site_without_the_guest": {"neighbours": "3 Co at a mean 2.24 Å and 4 Si at a mean 2.53 Å", "Voronoi_volume_A3": 14.2}, "guest_to_neighbours_A": {"Co": [2.25, 2.28, 2.28], "Si": [2.34, 2.66, 2.66, 2.71]}, "guest_Voronoi_volume_A3": 15.1, "largest_move_of_the_host_A": 0.12, "guest_Bader_charge_e": -0.42, "segregation_energy_eV": -0.29}}, {"form": "in place of Si, 2.0 Å from the plane", "such_places_per_nm2": 4.72, "r²SCAN": {"site_without_the_guest": {"neighbours": "3 Co at a mean 2.24 Å and 5 Si at a mean 2.55 Å", "Voronoi_volume_A3": 13.9}, "guest_to_neighbours_A": {"Co": [2.25, 2.31, 2.31], "Si": [2.35, 2.67, 2.67, 2.68, 2.75]}, "guest_Voronoi_volume_A3": 15.0, "largest_move_of_the_host_A": 0.15, "guest_Bader_charge_e": -0.54, "segregation_energy_eV": -0.2}}, {"form": "in place of Si, 0.8 Å from the plane (the roomiest site)", "such_places_per_nm2": 4.72, "r²SCAN": {"site_without_the_guest": {"neighbours": "4 Co at a mean 2.36 Å and 6 Si at a mean 2.69 Å", "Voronoi_volume_A3": 14.7}, "guest_to_neighbours_A": {"Co": [2.33, 2.33, 2.37, 2.44], "Si": [2.67, 2.71, 2.71, 2.72, 2.87, 2.87, 3.22]}, "guest_Voronoi_volume_A3": 15.4, "largest_move_of_the_host_A": 0.1, "guest_Bader_charge_e": -0.17, "segregation_energy_eV": -0.17}}, {"form": "in place of Si, 2.8 Å from the plane", "such_places_per_nm2": 4.72, "r²SCAN": {"site_without_the_guest": {"neighbours": "4 Co at a mean 2.27 Å and 6 Si at a mean 2.69 Å", "Voronoi_volume_A3": 13.5}, "guest_to_neighbours_A": {"Co": [2.24, 2.28, 2.28, 2.3], "Si": [2.68, 2.69, 2.69, 2.7, 2.89, 2.89]}, "guest_Voronoi_volume_A3": 14.0, "largest_move_of_the_host_A": 0.09, "guest_Bader_charge_e": -0.16, "segregation_energy_eV": -0.05}}, {"form": "in place of Si, 1.1 Å from the plane (the tightest site)", "such_places_per_nm2": 4.72, "r²SCAN": {"site_without_the_guest": {"neighbours": "4 Co at a mean 2.22 Å and 5 Si at a mean 2.61 Å", "Voronoi_volume_A3": 12.9}, "guest_to_neighbours_A": {"Co": [2.19, 2.23, 2.23, 2.29], "Si": [2.59, 2.66, 2.66, 2.75, 2.75]}, "guest_Voronoi_volume_A3": 13.5, "largest_move_of_the_host_A": 0.1, "guest_Bader_charge_e": -0.24, "segregation_energy_eV": 0.06}}, {"form": "in place of Si, 2.7 Å from the plane", "such_places_per_nm2": 4.72, "r²SCAN": {"site_without_the_guest": {"neighbours": "4 Co at a mean 2.32 Å and 6 Si at a mean 2.62 Å", "Voronoi_volume_A3": 13.1}, "guest_to_neighbours_A": {"Co": [2.26, 2.33, 2.36, 2.36], "Si": [2.66, 2.66, 2.69, 2.69, 2.71, 2.72]}, "guest_Voronoi_volume_A3": 13.7, "largest_move_of_the_host_A": 0.08, "guest_Bader_charge_e": -0.24, "segregation_energy_eV": 0.06}}], "lowest_form": {"segregation_energy_eV": {"r²SCAN": -0.29, "PBEsol": -0.27, "RPBE": -0.29}, "agreement": "The methods agree on the sign. In r²SCAN, PBEsol and RPBE the boundary binds the guest. They span 0.02 eV, or 7% of the largest."}, "cohesion": {"method": "The cell is parted at the weakest cut that was found for the clean boundary (others may be as weak) by 13 Å of vacuum, with a dipole correction, and relaxed. The change in the work of separation is the guest's energy on the faces less that in its lowest form at the boundary (Rice and Wang's measure), so a positive one strengthens it and a negative one embrittles it. This is ideal brittle parting, with no plasticity, and it matters only as far as the guest gathers there. r²SCAN relaxed 4 of the potential's forms on the faces.", "lab_check": "Too few measurements could be compared to pass or fail our changes to cohesion in conducting compounds. r²SCAN had the right sign for 0 of 2 guests that mechanical tests find to strengthen NiAl's boundaries, or for 2 of 2 with the guest left where the cut finds it. No other compound was checked.", "with_the_guest_in_its_lowest_form_on_or_just_under_either_face": {"form": "in place of Si, 0.2 Å beyond the outermost plane of a face that ends in Co and Si", "r²SCAN": {"site_without_the_guest": {"neighbours": "3 Co at a mean 2.28 Å and 3 Si at a mean 2.57 Å"}, "guest_to_neighbours_A": {"Co": [2.3, 2.38, 2.38], "Si": [2.69, 2.69, 2.81]}, "largest_move_of_the_host_A": 0.06, "guest_Bader_charge_e": -0.21, "change_in_work_function_eV": -0.04, "segregation_energy_eV": -1.42}, "change_in_work_of_separation_eV_per_guest": {"r²SCAN": -1.13, "PBEsol": -1.06, "RPBE": -1.08}, "at_this_coverage": {"r²SCAN": {"J_m2": -0.14, "percent_of_the_clean_work": -5.2}}, "agreement": "The methods agree on the sign. In r²SCAN, PBEsol and RPBE it lowers the work of separation of the boundary. They span 0.07 eV, or 6% of the largest."}, "with_the_guest_left_where_that_cut_finds_it": "the same form"}, "structure": {"about": "The lowest form at the boundary, relaxed in r²SCAN, in Å, from the guest outwards. The boundary is normal to z.", "cell": [[11.276, 0.0, 0.0], [0.0, 11.276, 0.0], [0.0, 0.0, 24.979]], "atoms": "As 0.00 0.00 0.00; Co 0.00 -1.88 -1.23; Co 1.87 1.24 -0.40; Co -1.87 1.24 -0.40; Si 0.01 -0.56 2.27; Si -1.91 -0.63 -1.74; Si 1.91 -0.63 -1.74; Si 0.00 2.64 -0.62; Co -1.90 0.66 2.39; Co 1.91 0.66 2.39; Si 0.01 -3.07 0.99; Si -1.88 2.65 1.27; Si 1.90 2.65 1.27; Si 0.00 1.93 2.92; Si -1.88 -3.01 -0.92; Si 1.88 -3.01 -0.92; Si 1.88 1.86 -2.56; Si -1.88 1.86 -2.56; Si 0.00 -1.25 -3.47; Si 3.77 0.07 -0.06; Si -3.77 0.07 -0.06; Co 0.01 3.79 1.53; Co 0.00 -2.49 3.26; Co 0.00 3.10 -2.92; Co 1.88 -0.01 -3.90; Co -1.88 -0.01 -3.90; Co -3.76 -1.85 -1.20; Co 3.76 -1.85 -1.20; Si -3.75 -0.62 2.19; Si 3.76 -0.62 2.19; Si -1.89 -1.25 3.77; Si 1.89 -1.25 3.77; Si 0.00 1.25 -4.33; Si 0.00 -3.75 -2.56; Si -3.75 2.57 -0.63; Si 3.75 2.57 -0.63; Co -1.87 -4.38 0.77; Co 1.89 -4.38 0.77; Si -3.74 -3.03 0.99; Si 3.76 -3.03 0.99; Si -1.87 -3.75 2.91; Si 1.89 -3.75 2.91; Si -3.77 1.94 2.92; Si 3.78 1.94 2.92; Si -1.88 1.26 4.64; Si 1.89 1.26 4.64; Si 3.76 -1.25 -3.45; Si -3.76 -1.25 -3.45; Si 0.00 4.99 -1.83; Co -3.76 3.81 1.52; Si 0.01 -5.55 0.41; Co 3.77 3.81 1.52; Co -3.75 -2.51 3.28; Co 3.76 -2.51 3.28; Co 0.00 2.51 5.09; Co 3.76 3.10 -2.93; Co 0.00 -3.16 -4.72; Co -3.76 3.10 -2.93; Co 1.88 -5.04 -1.94; Co -1.89 -5.04 -1.94; Si -1.87 5.03 2.05; Si 1.89 5.03 2.05; Co 5.64 1.26 -0.42; Si 0.00 4.41 3.79; Si 1.88 4.37 -3.40; Si -1.88 4.37 -3.40; Si 0.00 -1.89 5.53; Si 1.88 -1.90 -5.22; Si -1.89 -1.90 -5.22; Si 3.76 1.25 -4.33; Si -3.76 1.25 -4.33; Si 3.76 -3.74 -2.55; Si -3.76 -3.74 -2.55; Si -5.64 -0.61 -1.70; Co -5.63 0.64 2.30; Co 1.88 -0.63 5.96; Co -1.88 -0.63 5.96; Si -5.63 2.66 1.24; Si -0.01 3.72 -5.17; Si 0.00 -4.37 4.67; Si 1.88 -4.41 -4.24; Si -1.88 -4.41 -4.24; Si 1.87 0.62 -6.10; Si -1.89 0.62 -6.10; Si 0.00 0.62 6.41; Si -5.64 -3.00 -0.90; Si 5.64 1.86 -2.57; Si 3.76 4.97 -1.81; Si -3.76 4.97 -1.81; Si -3.76 -5.53 0.41; Si 3.78 -5.53 0.41; Co 3.77 2.51 5.08; Co -3.77 2.51 5.08; Co 3.76 -3.16 -4.71; Co -0.01 1.88 -6.55; Co -3.77 -3.16 -4.71; Co 5.64 -0.01 -3.90; Si -5.63 -1.24 3.75; Si -3.75 4.41 3.79; Si 3.76 4.41 3.79; Si 3.76 -1.90 5.54; Si -3.76 -1.90 5.54; Si 1.88 3.76 5.57; Si -1.88 3.76 5.57; Co -5.63 -4.36 0.78; Co -1.87 -5.63 4.24; Co 1.88 -5.63 4.24; Si -0.01 -2.50 -6.93; Si -5.63 -3.75 2.93; Si -5.64 1.25 4.60; Si 3.75 3.72 -5.18; Si -3.76 3.72 -5.18; Si -3.76 -4.37 4.68; Si 3.76 -4.37 4.68; Si 3.76 0.63 6.40; Si -3.76 0.63 6.40; Co 1.87 4.99 -5.59; Co -1.88 4.99 -5.58; Co 1.87 -1.24 -7.43; Co -1.89 -1.24 -7.43; Co 3.75 1.87 -6.55; Co -3.77 1.88 -6.55; Co 5.63 -5.04 -1.92; Si -5.63 5.04 2.05; Co 0.00 -3.75 6.90; Si 1.87 3.14 -6.96; Si -1.89 3.14 -6.96; Si -0.01 -5.04 -6.05; Si 5.64 4.37 -3.39; Si -0.01 0.01 -7.90; Si 5.63 -1.90 -5.22; Si 0.00 3.15 7.30; Si 1.87 -2.49 7.32; Si -1.88 -2.49 7.32; Co 5.64 -0.63 5.94; Si 3.75 -2.51 -6.93; Si -3.77 -2.51 -6.93; Si 5.63 -4.42 -4.23; Si 5.63 0.62 -6.09; Si 1.88 -5.01 6.44; Si -1.88 -5.01 6.44; Si 1.87 -0.01 8.18; Si -1.89 -0.01 8.18; Co -0.01 1.26 8.60; Co 3.75 -3.75 6.90; Co -3.76 -3.75 6.90; Si 3.75 -5.03 -6.05; Si -3.76 -5.03 -6.05; Si 3.75 0.00 -7.90; Si -3.77 0.01 -7.90; Si 5.64 3.77 5.58; Si 3.76 3.15 7.29; Si -3.77 3.15 7.29; Co -5.64 -5.64 4.25; Si -0.01 2.49 -8.74; Co 1.87 4.41 7.79; Co -1.89 4.41 7.79; Co -0.01 -4.39 -8.24; Co 5.63 4.99 -5.58; Co 5.63 -1.24 -7.43; Si 1.87 -3.16 -8.70; Si -1.89 -3.16 -8.70; Co 3.75 1.26 8.60; Co -3.77 1.26 8.60; Si 5.63 3.14 -6.95; Si 5.63 -2.48 7.31; Si 1.87 2.49 9.06; Si -1.89 2.49 9.06; Si -0.01 -3.14 9.09; Si 1.87 -0.67 -9.59; Si 1.87 5.62 -7.81; Si -1.89 -0.67 -9.59; Si -1.89 5.62 -7.81; Si 3.75 2.49 -8.74; Si -3.77 2.49 -8.74; Si 5.64 -5.00 6.45; Si 5.63 -0.01 8.17; Co 1.87 -1.88 9.56; Co -1.89 -1.88 9.56; Si -0.01 -0.63 9.92; Si -0.01 -5.62 8.26; Co 3.75 -4.39 -8.24; Co -3.77 -4.39 -8.24; Co 1.87 3.76 -9.20; Co -1.89 3.76 -9.20; Co -0.01 0.63 -10.21; Si 3.75 -3.14 9.10; Si -3.77 -3.14 9.10; Co 5.63 4.41 7.80; Si 3.75 -0.63 9.92; Si -3.77 -0.63 9.92; Si 1.87 1.89 -10.32; Si -1.89 1.89 -10.32; Si 3.75 -5.62 8.26; Si -3.77 -5.62 8.26; Si -0.01 5.00 -9.56; Si 5.63 -3.16 -8.70; Co 3.75 0.63 -10.21; Co -3.77 0.63 -10.21; Si 5.63 2.49 9.06; Si -0.01 1.85 10.79; Si -0.01 -3.79 -10.43; Si 5.63 -0.67 -9.59; Si 5.63 5.62 -7.81; Co 5.63 -1.88 9.56; Si 1.87 4.97 9.96; Si -1.89 4.97 9.96; Si -0.01 -1.41 -11.24; Co 1.87 -2.56 -10.95; Co -1.89 -2.56 -10.95; Co 5.63 3.76 -9.20; Si 3.75 5.00 -9.56; Si -3.77 5.00 -9.56; Si 1.87 -3.75 10.68; Si -1.89 -3.75 10.68; Si 3.75 1.85 10.79; Si -3.77 1.85 10.79; Co -0.01 -5.01 10.57; Si 3.75 -3.79 -10.43; Si -3.77 -3.79 -10.43; Co 1.87 3.08 11.32; Co -1.89 3.08 11.32; Si 5.63 1.89 -10.32; Si 3.75 -1.41 -11.24; Si -3.77 -1.41 -11.24; Co -0.01 -0.03 12.07; Si 1.87 -1.36 11.86; Si -1.89 -1.36 11.86; Co 3.75 -5.01 10.57; Co -3.77 -5.01 10.57; Si -0.01 4.23 11.60; Si 1.87 4.28 -11.49; Si -1.89 4.28 -11.49; Si 5.63 4.97 9.96; Co 5.63 -2.56 -10.95; Si 1.87 1.15 12.43; Si -1.89 1.15 12.43; Si 5.63 -3.75 10.68; Co 3.75 -0.03 12.07; Co -3.77 -0.03 12.07; Si 3.75 4.23 11.60; Si -3.77 4.23 11.60; Co -0.01 5.61 -11.71; Co 5.63 3.08 11.32; Si 1.87 -4.49 -12.07; Si -1.89 -4.49 -12.07; Si 5.63 -1.36 11.86; Si 5.63 4.28 -11.49; Co 3.75 5.61 -11.71; Co -3.77 5.61 -11.71; Si 5.63 1.15 12.43; Si 5.63 -4.49 -12.07"}, "run_times": ["relaxations with the learned potential PET-MAD, which propose the guest's sites, 3 runs (96 to 252 atoms): 84 to 574 s each on 16 vCPUs (AMD EPYC).", "r²SCAN relaxation, 2 runs (96 atoms): 70 to 98 s each on 8 vCPUs (AMD EPYC).", "r²SCAN single point, with a search for lower electronic states, in the DFT code, 2 runs (96 atoms): 477 to 1,445 s each on 8 vCPUs (AMD EPYC, Intel Xeon).", "PBEsol stresses of the perfect crystal, for its lattice, in the DFT code (3 atoms): 6 s on 16 vCPUs (AMD EPYC).", "PBEsol single point, with a search for lower electronic states, in the DFT code, 2 runs (96 atoms): 176 to 616 s each on 8 vCPUs (AMD EPYC, Intel Xeon).", "RPBE stresses of the perfect crystal, for its lattice, in the DFT code (3 atoms): 6 s on 16 vCPUs (AMD EPYC).", "RPBE single point, with a search for lower electronic states, in the DFT code, 2 runs (96 atoms): 163 to 253 s each on 8 vCPUs (AMD EPYC).", "r²SCAN relaxation (252 atoms): 13 s on one H200.", "r²SCAN relaxation, 8 runs (252 atoms): 215 to 533 s each on 16 vCPUs (AMD EPYC, Intel Xeon).", "r²SCAN relaxation, 6 runs (252 atoms): 17 to 30 s each on one H100.", "r²SCAN single point, with a search for lower electronic states, in the DFT code, 2 runs (252 atoms): 66 to 96 s each on one H200.", "r²SCAN single point, with a search for lower electronic states, in the DFT code, 8 runs (252 atoms): 68 to 107 s each on one H100.", "PBEsol single point, with a search for lower electronic states, in the DFT code, 2 runs (252 atoms): 37 to 53 s each on one H100.", "PBEsol single point, with a search for lower electronic states, in the DFT code, 2 runs (252 atoms): 31 to 41 s each on one H200.", "RPBE single point, with a search for lower electronic states, in the DFT code, 2 runs (252 atoms): 35 to 51 s each on one H100.", "RPBE single point, with a search for lower electronic states, in the DFT code, 2 runs (252 atoms): 40 to 48 s each on one H200."]}